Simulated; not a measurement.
{"formula": "C45H27EuO6", "space_group": "P1", "property": "band gap", "method": {"name": "HSE06, without phonons or spin–orbit coupling", "program": "dft", "known_error": "We have no test on trivalent europium, whose empty 4f level may set the gap, and in our tests on three chalcogenides of divalent europium, whose gaps start from 4f levels, HSE06 was 1 to 1.5 eV narrower than the measured gap."}, "notes": ["HSE06 with spin–orbit coupling isn't set up here for magnets.", "Spin–orbit coupling, which is left out, splits a partly filled f shell, and may change this gap markedly.", "The remaining notes are on the crystal's structure and ground state.", "r²SCAN can make the volume of a compound of divalent Eu 5% too small. It also binds trivalent Eu too weakly, by about 0.6 eV for each Eu atom beyond its usual error, in our test against measurement."], "caution": "The crystal's structure or ground state is in some doubt; see the notes after the results.", "structure": {"cell": {"a": 3.755, "b": 15.515, "c": 15.959, "alpha": 118.33, "beta": 94.35, "gamma": 94.98}, "sites": [["Eu", "1a", 0, 0, 0], ["H", "1a", 0.0936, 0.3734, 0.8032], ["H", "1a", 0.1019, 0.8633, 0.7422], ["H", "1a", 0.1242, 0.4325, 0.5064], ["H", "1a", 0.1384, 0.7209, 0.4388], ["H", "1a", 0.2001, 0.8002, 0.2465], ["H", "1a", 0.2275, 0.8443, 0.1192], ["H", "1a", 0.2782, 0.3186, 0.5642], ["H", "1a", 0.279, 0.1481, 0.5359], ["H", "1a", 0.3357, 0.6359, 0.2209], ["H", "1a", 0.3631, 0.442, 0.1749], ["H", "1a", 0.3649, 0.2712, 0.1408], ["H", "1a", 0.3911, 0.7413, 0.7756], ["H", "1a", 0.4323, 0.8767, 0.4524], ["H", "1a", 0.4982, 0.5149, 0.0644], ["H", "1a", 0.537, 0.6163, 0.6216], ["H", "1a", 0.5953, 0.4691, 0.901], ["H", "1a", 0.6307, 0.2216, 0.9424], ["H", "1a", 0.6598, 0.582, 0.3311], ["H", "1a", 0.6681, 0.4169, 0.7338], ["H", "1a", 0.671, 0.0337, 0.2578], ["H", "1a", 0.6787, 0.0501, 0.55], ["H", "1a", 0.6815, 0.4542, 0.6002], ["H", "1a", 0.919, 0.2252, 0.6453], ["H", "1a", 0.9516, 0.3708, 0.9515], ["H", "1a", 0.9567, 0.5487, 0.4544], ["H", "1a", 0.969, 0.7168, 0.5849], ["H", "1a", 0.972, 0.0062, 0.3828], ["C", "1a", 0.1044, 0.7847, 0.5913], ["C", "1a", 0.1449, 0.1617, 0.4817], ["C", "1a", 0.1469, 0.2562, 0.4973], ["C", "1a", 0.178, 0.8671, 0.6798], ["C", "1a", 0.1971, 0.7873, 0.5081], ["C", "1a", 0.2745, 0.7478, 0.178], ["C", "1a", 0.2877, 0.7724, 0.1065], ["C", "1a", 0.3006, 0.8226, 0.9521], ["C", "1a", 0.3498, 0.6541, 0.1633], ["C", "1a", 0.352, 0.9579, 0.6908], ["C", "1a", 0.3531, 0.0418, 0.8689], ["C", "1a", 0.3593, 0.8734, 0.5155], ["C", "1a", 0.3749, 0.7042, 0.0149], ["C", "1a", 0.3773, 0.7242, 0.9376], ["C", "1a", 0.4334, 0.0449, 0.7802], ["C", "1a", 0.4371, 0.5868, 0.0767], ["C", "1a", 0.4399, 0.9608, 0.6059], ["C", "1a", 0.4444, 0.6527, 0.8464], ["C", "1a", 0.4495, 0.6089, 0.0001], ["C", "1a", 0.4496, 0.6708, 0.767], ["C", "1a", 0.482, 0.1271, 0.1707], ["C", "1a", 0.4956, 0.331, 0.2092], ["C", "1a", 0.4969, 0.4269, 0.2283], ["C", "1a", 0.5272, 0.5589, 0.8337], ["C", "1a", 0.5298, 0.5398, 0.9107], ["C", "1a", 0.5323, 0.6007, 0.681], ["C", "1a", 0.5947, 0.134, 0.7879], ["C", "1a", 0.6049, 0.049, 0.6141], ["C", "1a", 0.6078, 0.4877, 0.7427], ["C", "1a", 0.6128, 0.5083, 0.6686], ["C", "1a", 0.6539, 0.2118, 0.2644], ["C", "1a", 0.66, 0.3088, 0.2788], ["C", "1a", 0.6635, 0.5065, 0.3174], ["C", "1a", 0.6836, 0.1353, 0.7024], ["C", "1a", 0.6929, 0.2219, 0.8775], ["C", "1a", 0.8024, 0.096, 0.3243], ["C", "1a", 0.8034, 0.1931, 0.3368], ["C", "1a", 0.8259, 0.4884, 0.3859], ["C", "1a", 0.8278, 0.3901, 0.3694], ["C", "1a", 0.8581, 0.2244, 0.7103], ["C", "1a", 0.8708, 0.3051, 0.8823], ["C", "1a", 0.9528, 0.3067, 0.7979], ["C", "1a", 0.9702, 0.081, 0.3944], ["C", "1a", 0.9803, 0.2751, 0.4257], ["C", "1a", 0.9885, 0.3709, 0.4395], ["O", "1a", 0.0432, 0.8271, 0.9], ["O", "1a", 0.1551, 0.099, 0.923], ["O", "1a", 0.2237, 0.069, 0.1687], ["O", "1a", 0.4802, 0.9772, 0.8865], ["O", "1a", 0.4907, 0.9013, 0.0193], ["O", "1a", 0.5936, 0.1167, 0.0929]], "relaxed_in": "r²SCAN+rVV10", "starting_structure": "a measured one from the Crystallography Open Database"}, "values": {"band_gap_eV": 0.22, "gap_type": "direct", "valence_top_at": "Γ", "conduction_bottom_at": "Γ", "least_direct_gap_eV": 0.22, "band_gap_with_spin_orbit_eV": null}, "ground_state": {"method": "r²SCAN+rVV10", "program": "dft", "energy_above_hull_meV_per_atom": 173, "band_gap_eV": 0.0, "magnetic_order": "ferromagnetic", "kind_of_order_is_decided_in_this_method": false}, "notes_on_the_results": {"notes": ["Both edges belong to the majority spin.", "The remaining notes are on the crystal's structure and ground state.", "The crystal's relaxation began in space group R3 with 79 atoms in the primitive cell, and didn't keep that symmetry.", "Its Eu has a moment of about 6 μB, which marks it as trivalent, or nearly so. The real trivalent ion has no moment in its ground state, since its orbital moment, which is left out here, cancels its spin. r²SCAN+rVV10 also puts its one empty majority-spin 4f level at or just above the Fermi level, which closes any real gap or makes it far too narrow.", "The magnetic order is undecided, since the lowest states are too close to rank with confidence.", "The ground state's Fermi level lies about 0.8 eV above a gap of about 0.4 eV, with 9 electrons between them for every 79 atoms, and less than 0.1 eV below a gap of about 1.8 eV, with 1 hole between them for every 79 atoms. A functional without exact exchange, or a high symmetry, can spread out a carrier that the real crystal traps. r²SCAN puts europium's filled 4f states too high, which often closes a gap, and then makes its magnetic order unreliable. In that functional the crystal's electrons nearly fill whole bands, so the real one may well be a semiconductor.", "r²SCAN+rVV10 can choose the wrong magnetic order in a metal."]}, "run_times": {"this_property": ["HSE06 single point with band energies, 3 runs (79 atoms, 6 k-points, bands at 7 k-points, spin-polarised): 2.2 to 2.5 min each on 32 vCPUs (AMD EPYC), summing to 7.2 min.", "PBEsol+U single point, 2 runs (79 atoms, 4 k-points, spin-polarised): 13 to 15 s each on 16 vCPUs (AMD EPYC).", "PBEsol+U search for the lowest filling of the orbitals (79 atoms, 4 k-points, spin-polarised, light settings): 3.4 min on 16 vCPUs (AMD EPYC).", "Together these used 4.8 vCPU-hours."]}}